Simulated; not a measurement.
{"formula": "Sr2AuSi3", "space_group": "Fmmm", "property": "plasma frequency and Fermi velocity", "method": {"name": "r²SCAN", "program": "The DFT code and BoltzTraP2 26.3.1", "known_error": "In our tests on 28 metals, its plasma frequencies missed the measured ones by 13% in the median and were mostly too high, most of all in the magnets Fe and FeSn, at 1.7 and 2.6 times the measured."}, "notes": ["BoltzTraP2 interpolated the bands from 136 irreducible k-points. The sums over the Fermi surface are at 300 K, without spin–orbit coupling. The plasma frequency is Drude's, unscreened. All electrons are taken to have one mean free path λ, which isn't calculated. Correlations that make electrons heavier are left out."], "values": {"plasma_frequency_eV": 1.72, "rms_fermi_velocity_1e5_m_per_s": 4.94, "resistivity_times_mean_free_path_1e-16_ohm_m2": 82.4, "lowest_plasma_frequency_eV": 1.33, "highest_plasma_frequency_eV": 2.04, "resistivity_times_mean_free_path_along_best_axis_1e-16_ohm_m2": 60.7, "resistivity_times_mean_free_path_along_worst_axis_1e-16_ohm_m2": 142}, "structure": {"cell": {"a": 8.367, "b": 9.34, "c": 14.479}, "sites": [["Sr", "8f", 0.25, 0.25, 0.25], ["Sr", "8h", 0, 0.2482, 0], ["Au", "8i", 0, 0, 0.3337], ["Si", "8i", 0, 0, 0.1634], ["Si", "16n", 0.2456, 0, 0.0816]], "relaxed_in": "r²SCAN", "starting_structure": "a calculated one, made by putting other elements into a structure from the Materials Project or the Crystallography Open Database and relaxing it with the learned potential PET-OMat"}, "ground_state": {"method": "r²SCAN", "program": "dft", "energy_above_hull_meV_per_atom": 0, "magnetic_order": "none"}, "notes_on_the_results": {"notes": ["The plasma frequency is 2.04 eV along a, 1.74 along c and 1.33 along b, with a root mean square of 1.72. On their own k-mesh, these sums have 0.11 states per eV and atom at the Fermi level.", "The resistivity times λ is 60.7 × 10⁻¹⁶ Ω m² along a, 77.8 along c and 142 along b, with a harmonic mean of 82.4."]}, "run_times": {"this_property": ["r²SCAN single point with band energies, 3 runs (12 atoms, 189 k-points): from 9 s (bands at 58 k-points) to 26 s (bands at 320 k-points) on 16 vCPUs (AMD EPYC), summing to 48 s.", "BoltzTraP2, band interpolation and Boltzmann transport, 2 runs (12 atoms, 5 bands): 3 s (58 irreducible k-points) and 3 s (136 irreducible k-points) on 4 vCPUs (Intel Xeon).", "Together these used 13 vCPU-minutes."]}}